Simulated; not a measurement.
{"formula": "NaCrF4", "space_group": "P2_1/c", "property": "dielectric response", "method": {"name": "r²SCAN+U (U = 1 eV on Cr) finite displacements for the vibrations and the Born charges, by forces and Berry phases, and HSE06 perturbation theory for the electronic permittivity, at 0 K, in its magnetic order", "program": "dft", "known_error": "In our tests of this method on magnetic insulators in which HSE06 gave a value, most of them with a U, the electronic permittivity was typically 5% from the measured one (12 crystals, whose mean errors reached 10%), and the static one typically 7% (15, many measured at room temperature, whose mean errors reached 21%)."}, "notes": ["Perturbation theory here doesn't take r²SCAN with spin, so the electronic permittivity is HSE06's, on the same structure.", "The indices and the reflectance, at normal incidence, hold well below the gap and above the vibrations, and the polarisability is by Clausius and Mossotti's relation. A single permittivity is a mean over directions, and the single index and the reflectance follow from the mean electronic permittivity. The principal indices are listed lowest first, and the birefringence is their spread.", "Tensors have x along a and y in the plane of a and b, and a Born tensor is that of the atom at its site's listed position, with a row for each direction of the field. An element's sites are numbered in the structure's order.", "The listed frequencies are harmonic, at Γ and transverse, with each degenerate set given once. Stability away from Γ wasn't calculated.", "The remaining notes are on the crystal's structure and ground state.", "In our tests on five chlorides and bromides, the gap in r²SCAN with a U was up to 1.5 eV too narrow. We have tested no fluoride, whose gap may be several eV too narrow.", "r²SCAN+U can choose the wrong magnetic order, or give one to a crystal that really has none."], "caution": "The crystal's structure or ground state is in some doubt; see the notes after the results.", "structure": {"cell": {"a": 7.785, "b": 5.287, "c": 7.363, "beta": 100.58}, "sites": [["Na", "4e", 0.1404, 0.219, 0.3863], ["Cr", "4e", 0.3316, 0.7408, 0.2011], ["F", "4e", 0.1269, 0.5491, 0.188], ["F", "4e", 0.1966, 0.0225, 0.1226], ["F", "4e", 0.333, 0.6362, 0.95], ["F", "4e", 0.4547, 0.0685, 0.7964]], "relaxed_in": "r²SCAN+U (U = 1 eV on Cr)", "starting_structure": "a measured one from the Crystallography Open Database"}, "values": {"static_permittivity": 5.47, "electronic_permittivity": 2.17, "ionic_permittivity": 3.3, "refractive_index": 1.47, "principal_refractive_indices": [1.463, 1.473, 1.481], "birefringence": 0.018, "reflectance_below_the_gap": 0.037, "electronic_polarisability_Å3_per_formula_unit": 4.98, "static_permittivity_tensor": [[5.88, 0, 0.31], [0, 5.26, 0], [0.31, 0, 5.26]], "electronic_permittivity_tensor": [[2.14, 0, 0.01], [0, 2.19, 0], [0.01, 0, 2.17]], "born_charges_e": [{"site": "Na", "mean": 1.12, "tensor": [[1.17, 0.05, 0.01], [-0.04, 1.14, 0.02], [0.01, -0.01, 1.05]]}, {"site": "Cr", "mean": 3.15, "tensor": [[2.95, -0.13, 0], [0.19, 3.21, -0.17], [0, 0.24, 3.3]]}, {"site": "F1", "mean": -1.04, "tensor": [[-1.42, -0.38, -0.07], [-0.45, -0.99, -0.03], [-0.05, -0.02, -0.71]]}, {"site": "F2", "mean": -1.01, "tensor": [[-0.91, 0.38, -0.11], [0.4, -1.29, 0.23], [-0.13, 0.23, -0.83]]}, {"site": "F3", "mean": -1.11, "tensor": [[-0.54, -0.03, 0.31], [-0.02, -0.63, -0.02], [0.31, 0.03, -2.17]]}, {"site": "F4", "mean": -1.12, "tensor": [[-1.26, -0.74, -0.14], [-0.78, -1.44, -0.26], [-0.14, -0.25, -0.65]]}], "infrared_active_frequencies_cm-1": [63, 103, 103, 143, 154, 163, 184, 186, 194, 196, 207, 225, 232, 254, 254, 258, 275, 284, 284, 306, 310, 327, 350, 354, 437, 488, 515, 534, 536, 551, 568, 589, 624], "permittivity_that_each_adds": [0.02, 0.62, 0.24, 0.25, 0.02, 0.08, 0.12, 0.1, 0.06, 0.02, 0.1, 0.0, 0.03, 0.01, 0.01, 0.03, 0.01, 0.01, 0.19, 0.06, 0.1, 0.09, 0.06, 0.04, 0.02, 0.04, 0.35, 0.16, 0.22, 0.07, 0.13, 0.0, 0.01], "other_optical_frequencies_cm-1": [61, 82, 95, 96, 109, 115, 160, 167, 171, 172, 187, 193, 206, 221, 222, 229, 235, 254, 273, 278, 282, 284, 307, 317, 320, 365, 372, 465, 486, 501, 515, 539, 546, 579, 615, 629], "highest_polar_longitudinal_frequency_cm-1": 673}, "ground_state": {"method": "r²SCAN+U", "program": "dft", "energy_above_hull_meV_per_atom": 0, "magnetic_order": "antiferromagnetic"}, "notes_on_the_results": {"notes": ["Of the 3.30 that the ions add to the mean permittivity, 0.62 comes from the vibration at 103 cm⁻¹ (kinetic energy 65% F and 31% Na) and 0.35 from that at 515 cm⁻¹ (78% F and 22% Cr). The polar vibrations' mean frequency, weighted by what each adds and taken over inverse squares, is 165 cm⁻¹. That leaves out those under 103 cm⁻¹, which together add only 0.02.", "The lowest optical vibration's kinetic energy is 59% F and 35% Na, and the highest one's 68% F and 31% Cr.", "The structure's symmetry forbids piezoelectricity.", "For comparison, the crystal was relaxed again and calculated wholly in PBEsol, with a U of 2.8 eV on Cr. Its volume there is 1.8% larger. Its gap on the k-mesh is then 3.09 eV. That gives a mean electronic permittivity of 2.38 and a static one of 5.99, with the lowest vibration at 55 cm⁻¹. That relaxation, and any run in PBEsol with phonons or Berry phases, count in this record's times, but not in its values.", "The remaining notes are on the crystal's structure and ground state.", "In rougher runs, whose k-points may differ, another magnetic order lies only 2.3 meV per Cr above the one that is given, and has a gap in r²SCAN+U that is about 0.4 eV narrower."]}, "run_times": {"this_property": ["r²SCAN+U finite-difference Γ-point phonons with their ground state (24 atoms, 32 k-points, spin-polarised): 8.0 min on 16 vCPUs (AMD EPYC).", "r²SCAN+U single point with Berry-phase polarisation, 37 runs (24 atoms, 45 k-points, spin-polarised): 12 to 24 s each on 16 vCPUs (AMD EPYC), summing to 12 min.", "HSE06 single point (24 atoms, 8 k-points, spin-polarised): 15 s on 16 vCPUs (AMD EPYC).", "HSE06 DFPT permittivity and Born charges with their ground state (24 atoms, 8 k-points, further k-points of its own for the field's response, spin-polarised): 6.5 min on 16 vCPUs (AMD EPYC).", "PBEsol+U single point (24 atoms, 32 k-points, spin-polarised): 41 s on 4 vCPUs (Intel Xeon).", "PBEsol+U single point (24 atoms, 120 k-points, spin-polarised): 22 s on 16 vCPUs (AMD EPYC).", "PBEsol+U relaxation (24 atoms, 32 k-points, spin-polarised, 6 steps): 13 s on 16 vCPUs (AMD EPYC).", "PBEsol+U single point with band energies, 3 runs (24 atoms, 120 k-points, spin-polarised): from 23 s (bands at 15 k-points) to 47 s (bands at 134 k-points) on 16 vCPUs (AMD EPYC), summing to 96 s.", "PBEsol+U DFPT Γ-point phonons, permittivity and Born charges with their ground state (24 atoms, 32 k-points, further k-points of its own for the field's response, spin-polarised): 2.2 min on 16 vCPUs (AMD EPYC).", "Together these used 8.3 vCPU-hours."]}}